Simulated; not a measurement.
{"step": "Ni(tmeda)Cl* → NiCl* + tmeda*", "abbreviations": {"tmeda": "tetramethylethylenediamine, C6H16N2"}, "face": "NiSi(010)", "about": "Part of a network of reactions for the thermal atomic layer deposition of NiSi on itself. The slab was cut from the crystal at rev-vdW-DF2's lattice (a = 5.156, b = 3.364, c = 5.600 Å), and is 6.7 Å thick, with its lowest 40% of atoms held and Ni and Si outermost. In rev-vdW-DF2 its surface energy is 16% above that of the lowest face that was tried, (111), at chemical potentials midway between those of the film's equilibria with its two neighbouring solids. In rev-vdW-DF2's tests of this slab with Cl, CO and an adatom, a finer k-mesh than the energies' moved an energy of adsorption by up to 0.01 eV (0.9%), a wider cell (where the site was the same) by 0.05 eV (3.9%), and more held layers by 0.03 eV (2.3%), where the percentages are of those energies' mean size. Large adsorbates in the wide cell also shift the top atoms sideways, by up to 0.5 Å, which those tests don't cover. ", "method": "Plane-wave PAW DFT in our DFT code. rev-vdW-DF2 made the structures and vibrations, from starts that learned potentials proposed, and r²SCAN+rVV10, optB88-vdW and RPBE are single points on those structures. optB88-vdW is close kin to rev-vdW-DF2, so their agreement shows little, and RPBE has no dispersion, so it binds large fragments too weakly. A star marks what is adsorbed. Each fragment is alone in its cell on a clean face, where a film that grows is crowded and rough. Energies are electronic, with no zero-point energy unless they say so. The slab is Ni60Si60, with its lowest 48 atoms held, in a cell of 1.73 nm² by 25 Å, with a dipole correction. Its k-mesh is 2×2 shifted for structures and 3×3 shifted for energies, which are extrapolated from a Gaussian smearing of 0.2 eV. Each energy had a search for lower electronic states. rev-vdW-DF2's also tested for a magnet, and the other methods have spin only where it found one. Wavenumbers are with the slab held still, so by the reduced mass the stretch of a bond to one of its atoms is too low, by up to about half where that atom is much the lighter. Reactants and products are each at their lowest found, and apart, from runs that aren't among those timed here. Atoms count as bonded within 1.22 times the sum of their covalent radii plus 0.1 Å, and hollows of different stacking aren't told apart.", "search": "The learned potential PET-MAD began 32 scans, and refined the lowest, which it also tried at 24 other places. Another learned potential climbed from 32 copies of the lowest tops. DFT tried 2 of the lowest paths, and a lower one may exist. Moves between sites and conformers are taken to be faster than the step. One calculator jumped between all these structures, which is the likely cause of any warning on its trajectory's energy.", "known_errors": ["Against 15 barriers of small molecules on Ru, Rh, Ir and NiAl, derived from measurements (three are those of functionals that match molecular beams, one of them RPBE), the mean absolute error was 0.41 eV (46% of the mean size) in rev-vdW-DF2, 0.50 (55%) in r²SCAN+rVV10, 0.35 (39%) in optB88-vdW and 0.16 (18%) in RPBE. On average rev-vdW-DF2 put the 7 from the gas 0.56 eV (77%) too low, the 5 splittings on the surface 0.29 eV (31%) too low and the 3 recombinations 0.28 eV (22%) too high. In rev-vdW-DF2, 29 differences between them of over 0.2 eV (0.87 on average) were 58% off, and 86% had the right sign. So rev-vdW-DF2 missed our pass mark (0.2 eV and 25%, with differences under 50% off and 85% right in sign). RPBE met it. Trends between faces are barely tested. No measured case had a halogen, a precursor or a large ligand, or was on Mo or a silicide.", "In all 26 whole reactions that were checked against tabulated enthalpies (of metal halides, carbonyls and RuO₄), all four methods put the way from the gaseous precursor to the film too far uphill, by a mean 1.6 to 1.9 eV a molecule (47% to 57% of the mean size). Their spread doesn't show this error, and how it's shared among the steps is unknown.", "A random 162 steps were searched again on PET-MAD alone, about three times as hard and from another seed. In rev-vdW-DF2 its top was over 0.1 eV lower (about 14% of a typical barrier) in 24, and that much higher in 11. Only 10 of the lower ones were converged saddles that lead to the products, and those were at most 0.5 eV lower.", "As a test of the program alone, VASP made r²SCAN+rVV10 single points on the same structures for 1099 steps of smaller fragments without spin. Its barriers differed from our DFT code's by a mean 0.004 eV (0.6% of their mean size), and by at most 0.03."], "outcome": "The top is a saddle that was converged on DFT's forces, with a negative curvature along its mode. DFT relaxations from its two sides gave the structures before and after it. Those could stop at 0.05 eV/Å, so either may be a shelf and no true minimum.", "top_above_the_reactants_eV": {"rev-vdW-DF2": 0.33, "r²SCAN+rVV10": 0.35, "optB88-vdW": 0.54}, "rates": {"about": "By transition-state theory, at kT/h over the highest in free energy of the top and the two sides, with no tunnelling, diffusion or count of equivalent paths. Where two fragments meet, a constant is per site, and is to be multiplied by both coverages. The adsorbate's atoms vibrate harmonically on a rigid slab, with imaginary modes and those under 50 cm⁻¹ raised to that, which understates the entropy of what is loosely bound.", "°C": [200, 300, 400], "forward": {"rev-vdW-DF2_zero_point_change_to_the_top_eV": -0.02, "rev-vdW-DF2_prefactor_over_the_top_at_300_°C_per_s": "3.3e+12", "log10_rate_constant_per_s": {"rev-vdW-DF2": [9.2, 9.8, 10.2], "r²SCAN+rVV10": [9.0, 9.6, 10.1], "optB88-vdW": [7.0, 8.0, 8.7], "RPBE": [10.2, 10.6, 11.0], "range": [3.2, 2.6, 2.3], "range_without_RPBE": [2.2, 1.8, 1.5]}}}, "in_rev-vdW-DF2": {"apart": {"Ni(tmeda)Cl*": "Ni to 2 Si; Cl to 1 Ni", "NiCl*": "Ni to 3 Ni and 3 Si; Cl to 1 Ni", "tmeda*": "N to 1 Si (×2)"}, "along_the_path": {"before": {"eV_against_the_top_on_the_structures_mesh": -0.19, "parting_Ni1–N17_Å": 2.05, "bonded": "Ni to 2 Ni and 2 Si; N to 1 Ni; Cl to 1 Ni"}, "top": {"eV_against_the_top_on_the_structures_mesh": 0.0, "parting_Ni1–N17_Å": 2.29, "bonded": "Ni to 2 Ni and 4 Si; N to 1 Ni; Cl to 2 Ni"}, "after": {"eV_against_the_top_on_the_structures_mesh": -0.34, "parting_Ni1–N17_Å": 3.68, "bonded": "Ni to 3 Ni and 3 Si; N to 1 Ni; Cl to 1 Ni"}}, "at_the_top": {"bonds_to_the_slab_Å": {"Ni1–Si(s)": [2.25, 2.5, 2.64, 2.83], "Ni1–Ni(s)": [2.63, 2.66], "N6–Ni(s)": [2.21], "Cl26–Ni(s)": [2.3, 2.48]}, "own_bonds_Å": {"C2–N6": 1.48, "N6–C7": 1.48, "N6–C11": 1.5, "C11–C14": 1.52, "Ni1–N17": 2.29, "C14–N17": 1.49, "N17–C18": 1.48, "N17–C22": 1.48, "Ni1–Cl26": 2.53}, "bader_charge_e": -0.31, "bader_charges_e": {"Ni1": 0.1, "C2": 0.29, "N6": -0.92, "C7": 0.29, "C11": 0.28, "C14": 0.28, "N17": -0.92, "C18": 0.3, "C22": 0.29, "Cl26": -0.54}, "work_function_eV": {"clean": 5.02, "with_it": 3.86}, "d_band_centre_of_the_bonded_atoms_when_clean_eV": -1.9, "largest_move_of_a_slab_atom_Å": 0.67, "wavenumbers_cm-1": "33 54 62 66 96 108 116 134 142 157 184 190 214 216 234 250 305 313 332 334 344 366 442 455 472 500 507 780 805 845 962 965 995 1004 1054 1059 1081 1088 1120 1131 1167 1169 1213 1217 1256 1290 1331 1375 1385 1391 1409 1413 1421 1421 1424 1428 1429 1445 1446 1448 1451 1460 2866 2877 2881 2882 2887 2891 2905 2925 2956 2973 3003 3018 3024 3029 3043 3076", "structure_Å": "Ni1 0.00 0.00 0.79; C2 5.23 -0.68 3.16; H3 5.06 -0.59 4.25; H4 6.31 -0.67 2.96; H5 4.83 -1.63 2.80; N6 4.61 0.46 2.44; C7 5.27 1.69 2.94; H8 6.32 1.69 2.65; H9 5.18 1.75 4.05; H10 4.78 2.58 2.51; C11 3.15 0.59 2.75; H12 2.70 1.21 1.96; H13 3.06 1.14 3.71; C14 2.41 -0.73 2.87; H15 2.64 -1.22 3.84; H16 2.73 -1.42 2.07; N17 0.92 -0.59 2.79; C18 0.49 0.32 3.88; H19 0.99 0.04 4.82; H20 0.74 1.36 3.63; H21 -0.59 0.25 4.01; C22 0.34 -1.93 3.06; H23 -0.75 -1.87 3.00; H24 0.65 -2.29 4.06; H25 0.69 -2.64 2.29; Cl26 -1.85 1.21 2.03; Si(s) -1.26 0.66 -1.43; Ni(s) 1.06 0.63 -1.53; Si(s) 1.22 2.44 0.03; Si(s) -2.01 -1.29 0.04; Si(s) 1.62 -1.21 -0.20; Ni(s) -1.06 2.36 0.19; Ni(s) 5.05 0.27 0.28; Ni(s) -3.22 0.94 -0.03"}}, "notes": ["Whatever has over nine atoms other than H is in a wider cell than the rest. Each energy is taken against its own cell's clean slab.", "In RPBE the top lies below the reactants or the products, so the barrier is only the rise to the higher of those."], "doubts": ["Some of these results are doubtful; see the notes after them."], "notes_on_the_results": {"doubts": ["On a rigid slab the saddle has no imaginary mode, so its lowest one is left out of the rates.", "The top moves distant atoms of the slab by up to 0.43 Å, so its energy may include a change of the face itself."]}, "run_times": ["a search for a fragment's poses with the learned potential PET-MAD (146 atoms): 1,904 s on 16 vCPUs (Intel Xeon).", "a search for a step's saddles with the learned potential PET-MAD (146 atoms): 1,689 s on 16 vCPUs (Intel Xeon).", "rev-vdW-DF2 search for a saddle and its ends in our DFT code, with the learned potential PET-MAD choosing the steps, 2 runs (146 atoms): 746 to 4,212 s each on 16 vCPUs (AMD EPYC, Intel Xeon).", "rev-vdW-DF2 relaxation of a slab in our DFT code (120 atoms): 128 s on 16 vCPUs (Intel Xeon).", "rev-vdW-DF2 single point on a slab in our DFT code, with a search for lower electronic states, 3 runs (120 to 146 atoms): 95 to 746 s each on 16 vCPUs (AMD EPYC, Intel Xeon).", "r²SCAN+rVV10 single point on a slab in our DFT code, with a search for lower electronic states, 2 runs (120 to 146 atoms): 275 to 472 s each on 16 vCPUs (AMD EPYC, Intel Xeon).", "optB88-vdW single point on a slab in our DFT code, with a search for lower electronic states, 2 runs (120 to 146 atoms): 124 to 207 s each on 16 vCPUs (AMD EPYC, Intel Xeon).", "RPBE single point on a slab in our DFT code, with a search for lower electronic states, 2 runs (120 to 146 atoms): 110 to 119 s each on 16 vCPUs (AMD EPYC, Intel Xeon).", "searches for saddles and their ends with a learned potential, and not DFT (146 atoms): 30 s on one shared H100.", "rev-vdW-DF2 force constants of an adsorbate by finite differences in our DFT code, 5 runs (146 atoms): 1,259 to 2,154 s each on 16 vCPUs (Intel Xeon)."]}